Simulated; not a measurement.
{"formula": "CsCaYBr6", "space_group": "P-31c", "property": "effective masses", "method": {"name": "r²SCAN+rVV10 without spin–orbit coupling or phonons, as the bare bands' conductivity masses, averaged over each edge's carriers at 300 K", "program": "The DFT code and BoltzTraP2 26.3.1"}, "notes": ["A carrier's mass is the harmonic mean over directions.", "The distance to the next band is the least at one k-point, among the states within 0.1 eV of the edge.", "Coordinates of k are in the reciprocal axes of the conventional cell.", "The remaining notes are on the crystal's structure and ground state.", "The gap of a halide in r²SCAN+rVV10 is typically 25 to 35% too narrow, by our tests."], "caution": "Some of these results are doubtful; see the notes after them.", "values": {"electron_mass_mₑ": 8.1, "electron_masses_by_direction_mₑ": {"in the ab plane": 6.7, "along c": 14}, "electron_density_of_states_mass_mₑ": 13, "effective_density_of_conduction_states_at_300_K_per_cm3": 1.2e+21, "conduction_bottom_at": "near k = (0.29, 0.29, 0.44)", "distance_to_the_next_conduction_band_eV": 0.0, "hole_mass_mₑ": 5.7, "hole_masses_by_direction_mₑ": {"in the ab plane": 4.7, "along c": 10}, "hole_density_of_states_mass_mₑ": 11, "effective_density_of_valence_states_at_300_K_per_cm3": 9.8e+20, "valence_top_at": "M", "distance_to_the_next_valence_band_eV": 0.0}, "structure": {"cell": {"a": 7.403, "c": 15.295}, "sites": [["Cs", "2b", 0, 0, 0], ["Ca", "2c", "1/3", "2/3", 0.25], ["Y", "2d", "2/3", "1/3", 0.25], ["Br", "12i", 0.0085, 0.3843, 0.6424]], "relaxed_in": "r²SCAN+rVV10", "starting_structure": "a calculated one from the Alexandria database"}, "ground_state": {"method": "r²SCAN+rVV10", "program": "dft", "energy_above_hull_meV_per_atom": 29, "magnetic_order": "none"}, "notes_on_the_results": {"notes": ["With spin–orbit coupling the valence top is at Γ, so the holes' masses may differ from these."], "on_the_method": {"known_error": "We have no test on bands as narrow as its electrons' and holes', whose masses depend strongly on the functional, and whose real carriers often hop as small polarons."}}, "run_times": {"this_property": ["r²SCAN+rVV10 single point with band energies, 5 runs (18 atoms, 18 k-points): from 9 s (bands at 12 k-points) to 60 s (bands at 320 k-points) on 16 vCPUs, summing to 3.2 min.", "r²SCAN+rVV10 single point with band energies (18 atoms, 18 k-points, bands at 1 k-point): 21 s on 4 vCPUs (Intel Xeon).", "BoltzTraP2, band interpolation and Boltzmann transport (18 atoms, 20 bands, 324 irreducible k-points): 8 s on 4 vCPUs (AMD EPYC).", "Together these used 53 vCPU-minutes."]}}